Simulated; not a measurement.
{"formula": "Co3S4", "space_group": "Fd-3m", "property": "relaxed structure and ground state", "method": {"name": "PBEsol", "program": "dft", "in_general": "The crystal is relaxed with density functional theory in a plane-wave PAW code, using PBEsol, a GGA functional, with spin. DFT starts from a learned potential's guess (PET-MAD or PET-OMat) where that lies near the starting structure, and from the starting structure too where the guess goes far. A few collinear magnetic orders are tried wherever a moment survives, and the relaxation keeps the starting symmetry unless such an order lowers it. All this is at 0 K, for perfectly ordered crystals, without zero-point energy, spin–orbit coupling, a Hubbard U or long-range dispersion forces."}, "structure": {"origin_choice": 2, "cell": {"a": 9.148}, "sites": [["Co", "8a", 0.125, 0.125, 0.125], ["Co", "16d", 0.5, 0.5, 0.5], ["S", "32e", 0.2569, 0.2569, 0.2569]], "relaxed_in": "PBEsol", "starting_structure": "a measured one from the Crystallography Open Database", "before_relaxation": {"space_group": "Fd-3m", "origin_choice": 2, "cell": {"a": 9.401}, "sites": [["Co", "8a", 0.125, 0.125, 0.125], ["Co", "16d", 0.5, 0.5, 0.5], ["S", "32e", 0.26, 0.26, 0.26]]}}, "values": {"volume_Å3_per_atom": 13.67, "density_g_per_cm3": 5.29, "formation_energy_eV_per_atom": -0.569, "band_gap_eV": 0.0, "magnetic_order": "none"}, "measured": ["Measured at an unlisted temperature: a = 9.401 Å (Lundqvist and Westgren, Zeitschrift für anorganische und allgemeine Chemie, 1938; COD 1011005). Cells that old were often given in kX units, and so may be 0.2% too short. The relaxed volume is 7.9% smaller. In the measured cell, the relaxed fractional coordinates put every atom within 0.05 Å of its measured place."], "notes_on_the_results": {"notes": ["Relaxed Co₃S₄: space group Fd-3m, 14 atoms in the primitive cell, 13.67 Å³ per atom, 5.29 g/cm³", "Neighbours: Co1 has 4 S at 2.09 Å [CoS₄ tetrahedron]. Co2 has 6 S at 2.23 Å [CoS₆ octahedron, angles 87 to 93°]. S has 4 Co (1 at 2.09 and 3 at 2.23 Å). The shortest Co–Co distance is 3.23 Å.", "Formation energy: −0.569 eV per atom, from ferromagnetic hcp Co (space group P6_3/mmc) and orthorhombic S₈ (space group Fddd).", "Magnetism: no moments. No lower state came from starting with parallel or opposed spins.", "Band gap (PBEsol): none, so it is a metal. The density of states at the Fermi level, averaged over about 0.1 eV, is 0.70 per eV per atom."]}, "run_times": {"this_calculation": ["PBEsol single point, 15 runs: from 4 s (14 atoms, 6×6×6 k-mesh, light settings) to 45 s (28 atoms, 108 k-points, spin-polarised, light settings) on 4 vCPUs, summing to 3.7 min.", "PBEsol single point, 3 runs (28 atoms, 108 k-points, spin-polarised, light settings): 7 to 20 s each on 16 vCPUs (AMD EPYC), summing to 34 s.", "PBEsol relaxation (14 atoms, 6×6×6 k-mesh, 5 steps): 11 s on 4 vCPUs (Intel Xeon).", "PBEsol relaxation, 2 runs (14 atoms, 6×6×6 k-mesh, spin-polarised, 7 steps): 8 s each on 16 vCPUs (AMD EPYC).", "PBEsol single point with band energies (14 atoms, 6×6×6 k-mesh, bands at 51 k-points): 11 s on 4 vCPUs (Intel Xeon).", "Together these used 30 vCPU-minutes."]}}